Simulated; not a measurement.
{"formula": "TaW7", "space_group": "Im-3m", "property": "Raman spectrum", "method": {"name": "harmonic modes at Γ, from force constants by perturbation theory in r²SCAN", "program": "The DFT code, with our own scripts for the modes and their symmetries", "known_error": "In our tests on 8 metals, half of 23 measured Raman lines were met within 2.1%, but three were 13 to 15% off."}, "notes": ["The k-points can move a metal's low modes far: in our tests a denser mesh raised one by half in one metal, and made a large imaginary one real in another.", "The values leave out spin–orbit coupling."], "values": {"lines_allowed_by_symmetry": 0, "strongest_line_cm-1": null, "strongest_line_percent_of_area": null, "strongest_line_efficiency_1e-9_per_cm_per_sr": 0, "total_efficiency_1e-9_per_cm_per_sr": 0, "lines": [], "optical_modes_by_where_symmetry_allows_them": {"infrared": "4T1u", "neither Raman nor infrared": "A2u + Eu + 2T2u"}}, "structure": {"cell": {"a": 6.361}, "sites": [["Ta", "2a", 0, 0, 0], ["W", "6b", 0, 0.5, 0.5], ["W", "8c", 0.25, 0.25, 0.25]], "relaxed_in": "r²SCAN", "starting_structure": "an ordered model of a disordered alloy, made by putting other elements into a structure from the Materials Project or the Crystallography Open Database and relaxing it with the learned potential PET-OMat"}, "ground_state": {"method": "r²SCAN", "program": "dft", "energy_above_hull_meV_per_atom": 2, "magnetic_order": "none"}, "notes_on_the_results": {"notes": ["There is no first-order Raman line. Weaker scattering by pairs of phonons isn't calculated.", "A separate calculation of its harmonic spectrum, by frozen waves, found no imaginary mode at its own wavevectors."]}, "run_times": {"this_property": ["r²SCAN DFPT Γ-point phonons with their ground state (8 atoms, 9×9×9 k-mesh): 2.6 min on 16 vCPUs (AMD EPYC)."]}}